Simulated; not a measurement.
{"formula": "Ta4MoFe", "space_group": "P4/mmm", "property": "Bader charges", "method": {"name": "r²SCAN, with Bader's analysis of the density", "program": "our DFT code", "known_error": "In our tests on over 100 crystals, our DFT code's and VASP's mean charges of an element differed by 0.01 e in the median, and by about 0.3 e at most, in perchlorates, where our DFT code's match a calculation with all the electrons."}, "notes": ["A Bader charge is not an oxidation state: in a salt it's usually smaller, and in an alloy it also counts how the atoms share the space.", "Our own script averages the atoms' charges, and gives any maximum of the density on a bond between two like atoms of a non-metal or metalloid to those atoms.", "Electrons between the atoms, as in an electride, count as an atom's unless the density has a maximum there.", "The values leave out spin–orbit coupling.", "The remaining notes are on the crystal's structure and ground state.", "r²SCAN puts the magnetic metals Cr, Fe and Co too low in energy beside many of their compounds, so one that has been made can seem unstable, most of all where that element is among its competing phases.", "r²SCAN can give a metal moments that are too large, or that the real one lacks, and can choose the wrong order."], "structure": {"cell": {"a": 3.176, "c": 9.739}, "sites": [["Ta", "2g", 0, 0, 0.347], ["Ta", "2h", 0.5, 0.5, 0.1638], ["Mo", "1a", 0, 0, 0], ["Fe", "1d", 0.5, 0.5, 0.5]], "relaxed_in": "r²SCAN", "starting_structure": "a calculated one from the Alexandria database"}, "values": {"mean_charges_e": {"Ta": 0.35, "Mo": -0.58, "Fe": -0.8}, "mean_basin_volumes_Å3": {"Ta": 16.5, "Mo": 17.4, "Fe": 14.8}}, "ground_state": {"method": "r²SCAN", "program": "our DFT code", "energy_above_hull_meV_per_atom": 17, "magnetic_order": "antiferromagnetic"}, "run_times": {"this_property": ["Our DFT code, r²SCAN single point with Bader charges (12 atoms, 484 k-points, spin-polarised): 49 s on 16 vCPUs (AMD EPYC)."]}}